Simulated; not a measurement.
{"series": "Core levels after adsorption of MeSH on the metals, nitrides and oxides that meet in selective deposition", "what_changes": "the surface", "about": "These values are gathered from the members' own records, and the series may have further members that aren't given here. A pair of members is compared in the methods that have both. The methods disagree on it if two put it in opposite orders, each by more than any stated margin, and it's otherwise too close to tell if one is within that margin. Signs are counted likewise. A percentage is null where the mean size is within the margin. Agreement between methods doesn't show that they're right.", "quantities": [{"quantity": "S 2p3/2 binding energy from the Fermi level, in eV", "methods_and_checks": ["Plane-wave PAW DFT in VASP 6.6.1, as the difference of total energies with and without a core hole, corrected on a surface for the hole's periodic images. Each functional takes the same structure, which r²SCAN+rVV10 in our DFT code relaxed, mostly from a learned potential's proposal. Each element's binding energies are tied to one measured line, so the functionals' agreement on their size shows little, and it's their changes between members that test them. The runs have a frozen core, and on our test molecules r²SCAN's 2p shifts of Al, Si, P and S were on average 6 to 7% larger than all-electron PySCF's, by up to 0.6 eV, and some metals' were off by as large a share or more. A small shift whose initial- and final-state parts nearly cancel can be off by a larger one. A member with unlike atoms of an element gives the sort that its note names. Unless the quantity names an element, that atom can be of another element from one member to the next, as the one that binds comes first. Outside metals each face has its own zero, its vacuum level, so a change of binding energy between faces includes that of their potentials, and spectra wouldn't show it as it stands. Members can differ in their site and coverage, and their own records have the known errors."], "members": [{"member": "bare Cu(111)", "note": "2p3/2 of S in MeSH, bonded to H and C, and to Cu of the surface; its sort is unchecked against measurements", "r²SCAN": 163.78, "RPBE": 163.76, "PBEsol": 163.7}, {"member": "bare Co(0001)", "note": "2p3/2 of S in MeSH, bonded to H and C, and to 2 Co of the surface; its sort is unchecked against measurements", "r²SCAN": 163.98, "RPBE": 163.92, "PBEsol": 163.91}, {"member": "bare Ru(0001)", "note": "2p3/2 of S in MeSH, bonded to H and C, and to 2 Ru of the surface; its sort is unchecked against measurements", "r²SCAN": 164.16, "RPBE": 164.12, "PBEsol": 164.12}, {"member": "Ru(0001), with a quarter layer of O in hcp hollows (2×2)", "note": "2p3/2 of S in MeSH, bonded to H and C, and to Ru of the surface; its sort is unchecked against measurements", "r²SCAN": 163.44, "RPBE": 163.45, "PBEsol": 163.41}, {"member": "bare Mo(110)", "note": "2p3/2 of S in MeSH, bonded to H and C, and to 2 Mo of the surface; its sort is unchecked against measurements", "r²SCAN": 164.13, "RPBE": 164.1, "PBEsol": 164.1}, {"member": "Mo(110), with half a layer of O in threefold hollows (2×1)", "note": "2p3/2 of S in MeSH, bonded to H and C, and to Mo of the surface; its sort is unchecked against measurements", "r²SCAN": 163.8, "RPBE": 163.79, "PBEsol": 163.75}, {"member": "bare W(110)", "note": "2p3/2 of S in MeSH, bonded to H and C, and to 2 W of the surface; its sort is unchecked against measurements", "r²SCAN": 164.22, "RPBE": 164.19, "PBEsol": 164.19}, {"member": "bare TiN(100)", "note": "2p3/2 of S in MeSH, bonded to H and C, and to Ti of the surface; its sort is unchecked against measurements", "r²SCAN": 164.39, "RPBE": 164.28, "PBEsol": 164.32}], "agreement": {"margin": 0.1, "all methods": {"on_each_member's_sign": {"agree": 8, "disagree": 0}, "on_each_pair's_order": {"agree": 23, "disagree": 0, "too_close_to_tell": 5}}, "RPBE against r²SCAN": {"on_each_member's_sign": {"agree": 8, "disagree": 0}, "on_each_pair's_order": {"agree": 23, "disagree": 0, "too_close_to_tell": 5}, "mean_difference": -0.0363, "mean_absolute_difference_as_percent_of_the_mean_size": 0.0, "mean_absolute_difference_in_changes_between_members_as_percent_of_their_mean_size": 11.4}, "PBEsol against r²SCAN": {"on_each_member's_sign": {"agree": 8, "disagree": 0}, "on_each_pair's_order": {"agree": 24, "disagree": 0, "too_close_to_tell": 4}, "mean_difference": -0.05, "mean_absolute_difference_as_percent_of_the_mean_size": 0.0, "mean_absolute_difference_in_changes_between_members_as_percent_of_their_mean_size": 6.7}}}, {"quantity": "shift from free MeSH's S bonded to H and C, in eV", "methods_and_checks": ["Plane-wave PAW DFT in VASP 6.6.1, as the difference of total energies with and without a core hole, corrected on a surface for the hole's periodic images. Each functional takes the same structure, which r²SCAN+rVV10 in our DFT code relaxed, mostly from a learned potential's proposal. Each element's binding energies are tied to one measured line, so the functionals' agreement on their size shows little, and it's their changes between members that test them. The runs have a frozen core, and on our test molecules r²SCAN's 2p shifts of Al, Si, P and S were on average 6 to 7% larger than all-electron PySCF's, by up to 0.6 eV, and some metals' were off by as large a share or more. A small shift whose initial- and final-state parts nearly cancel can be off by a larger one. A member with unlike atoms of an element gives the sort that its note names. Unless the quantity names an element, that atom can be of another element from one member to the next, as the one that binds comes first. Outside metals each face has its own zero, its vacuum level, so a change of binding energy between faces includes that of their potentials, and spectra wouldn't show it as it stands. Members can differ in their site and coverage, and their own records have the known errors."], "members": [{"member": "bare Cu(111)", "note": "2p3/2 of S in MeSH, bonded to H and C, and to Cu of the surface; counted from free MeSH's S bonded to H and C; its sort is unchecked against measurements", "r²SCAN": -0.83, "RPBE": -1.08, "PBEsol": -0.88}, {"member": "bare Co(0001)", "note": "2p3/2 of S in MeSH, bonded to H and C, and to 2 Co of the surface; counted from free MeSH's S bonded to H and C; its sort is unchecked against measurements", "r²SCAN": -0.47, "RPBE": -0.75, "PBEsol": -0.49}, {"member": "bare Ru(0001)", "note": "2p3/2 of S in MeSH, bonded to H and C, and to 2 Ru of the surface; counted from free MeSH's S bonded to H and C; its sort is unchecked against measurements", "r²SCAN": -0.25, "RPBE": -0.46, "PBEsol": -0.21}, {"member": "Ru(0001), with a quarter layer of O in hcp hollows (2×2)", "note": "2p3/2 of S in MeSH, bonded to H and C, and to Ru of the surface; counted from free MeSH's S bonded to H and C; its sort is unchecked against measurements", "r²SCAN": -0.81, "RPBE": -0.98, "PBEsol": -0.79}, {"member": "bare Mo(110)", "note": "2p3/2 of S in MeSH, bonded to H and C, and to 2 Mo of the surface; counted from free MeSH's S bonded to H and C; its sort is unchecked against measurements", "r²SCAN": -0.69, "RPBE": -0.91, "PBEsol": -0.66}, {"member": "Mo(110), with half a layer of O in threefold hollows (2×1)", "note": "2p3/2 of S in MeSH, bonded to H and C, and to Mo of the surface; counted from free MeSH's S bonded to H and C; its sort is unchecked against measurements", "r²SCAN": -0.57, "RPBE": -0.76, "PBEsol": -0.6}, {"member": "bare W(110)", "note": "2p3/2 of S in MeSH, bonded to H and C, and to 2 W of the surface; counted from free MeSH's S bonded to H and C; its sort is unchecked against measurements", "r²SCAN": -0.32, "RPBE": -0.58, "PBEsol": -0.4}, {"member": "bare TiN(100)", "note": "2p3/2 of S in MeSH, bonded to H and C, and to Ti of the surface; counted from free MeSH's S bonded to H and C; its sort is unchecked against measurements", "r²SCAN": -2.36, "RPBE": -2.54, "PBEsol": -2.28}, {"member": "hydroxylated monoclinic HfO₂(-111), with 2.3 terminal OH and 2.3 bridging OH per nm²", "note": "2p3/2 of S in MeSH, bonded to H and C, and to Hf of the surface; counted from free MeSH's S bonded to H and C; its sort is unchecked against measurements", "r²SCAN": -1.05, "HSE06": -0.99, "PBEsol": -1.12}], "agreement": {"margin": 0.1, "all methods": {"on_each_member's_sign": {"agree": 9, "disagree": 0}, "on_each_pair's_order": {"agree": 30, "disagree": 0, "too_close_to_tell": 6}}, "PBEsol against r²SCAN": {"on_each_member's_sign": {"agree": 9, "disagree": 0}, "on_each_pair's_order": {"agree": 31, "disagree": 0, "too_close_to_tell": 5}, "mean_difference": -0.00889, "mean_absolute_difference_as_percent_of_the_mean_size": 5.7, "mean_absolute_difference_in_changes_between_members_as_percent_of_their_mean_size": 10.2}, "RPBE against r²SCAN": {"on_each_member's_sign": {"agree": 8, "disagree": 0}, "on_each_pair's_order": {"agree": 24, "disagree": 0, "too_close_to_tell": 4}, "mean_difference": -0.22, "mean_absolute_difference_as_percent_of_the_mean_size": 27.9, "mean_absolute_difference_in_changes_between_members_as_percent_of_their_mean_size": 7.4}}}, {"quantity": "C 1s binding energy from the Fermi level, in eV", "methods_and_checks": ["Plane-wave PAW DFT in VASP 6.6.1, as the difference of total energies with and without a core hole, corrected on a surface for the hole's periodic images. Each functional takes the same structure, which r²SCAN+rVV10 in our DFT code relaxed, mostly from a learned potential's proposal. Each element's binding energies are tied to one measured line, so the functionals' agreement on their size shows little, and it's their changes between members that test them. The runs have a frozen core, and on our test molecules r²SCAN's 2p shifts of Al, Si, P and S were on average 6 to 7% larger than all-electron PySCF's, by up to 0.6 eV, and some metals' were off by as large a share or more. A small shift whose initial- and final-state parts nearly cancel can be off by a larger one. A member with unlike atoms of an element gives the sort that its note names. Unless the quantity names an element, that atom can be of another element from one member to the next, as the one that binds comes first. Outside metals each face has its own zero, its vacuum level, so a change of binding energy between faces includes that of their potentials, and spectra wouldn't show it as it stands. Members can differ in their site and coverage, and their own records have the known errors."], "members": [{"member": "bare Cu(111)", "note": "1s of C in MeSH, bonded to 3 H and S; its sort is unchecked against measurements", "r²SCAN": 285.37, "RPBE": 285.33, "PBEsol": 285.26}, {"member": "bare Co(0001)", "note": "1s of C in MeSH, bonded to 3 H and S; its sort is unchecked against measurements", "r²SCAN": 285.08, "RPBE": 285.01, "PBEsol": 284.97}, {"member": "bare Ru(0001)", "note": "1s of C in MeSH, bonded to 3 H and S; its sort is unchecked against measurements", "r²SCAN": 284.97, "RPBE": 284.94, "PBEsol": 284.9}, {"member": "Ru(0001), with a quarter layer of O in hcp hollows (2×2)", "note": "1s of C in MeSH, bonded to 3 H and S; its sort is unchecked against measurements", "r²SCAN": 284.84, "RPBE": 284.84, "PBEsol": 284.76}, {"member": "bare Mo(110)", "note": "1s of C in MeSH, bonded to 3 H and S; its sort is unchecked against measurements", "r²SCAN": 285.09, "RPBE": 285.06, "PBEsol": 285.03}, {"member": "Mo(110), with half a layer of O in threefold hollows (2×1)", "note": "1s of C in MeSH, bonded to 3 H and S; its sort is unchecked against measurements", "r²SCAN": 285.22, "RPBE": 285.2, "PBEsol": 285.15}, {"member": "bare W(110)", "note": "1s of C in MeSH, bonded to 3 H and S; its sort is unchecked against measurements", "r²SCAN": 285.01, "RPBE": 284.99, "PBEsol": 284.98}, {"member": "bare TiN(100)", "note": "1s of C in MeSH, bonded to 3 H and S; its sort is unchecked against measurements", "r²SCAN": 286.42, "RPBE": 286.28, "PBEsol": 286.28}], "agreement": {"margin": 0.1, "all methods": {"on_each_member's_sign": {"agree": 8, "disagree": 0}, "on_each_pair's_order": {"agree": 22, "disagree": 0, "too_close_to_tell": 6}}, "RPBE against r²SCAN": {"on_each_member's_sign": {"agree": 8, "disagree": 0}, "on_each_pair's_order": {"agree": 22, "disagree": 0, "too_close_to_tell": 6}, "mean_difference": -0.0438, "mean_absolute_difference_as_percent_of_the_mean_size": 0.0, "mean_absolute_difference_in_changes_between_members_as_percent_of_their_mean_size": 9.4}, "PBEsol against r²SCAN": {"on_each_member's_sign": {"agree": 8, "disagree": 0}, "on_each_pair's_order": {"agree": 23, "disagree": 0, "too_close_to_tell": 5}, "mean_difference": -0.0838, "mean_absolute_difference_as_percent_of_the_mean_size": 0.0, "mean_absolute_difference_in_changes_between_members_as_percent_of_their_mean_size": 8.4}}}, {"quantity": "shift from free MeSH's C bonded to 3 H and S, in eV", "methods_and_checks": ["Plane-wave PAW DFT in VASP 6.6.1, as the difference of total energies with and without a core hole, corrected on a surface for the hole's periodic images. Each functional takes the same structure, which r²SCAN+rVV10 in our DFT code relaxed, mostly from a learned potential's proposal. Each element's binding energies are tied to one measured line, so the functionals' agreement on their size shows little, and it's their changes between members that test them. The runs have a frozen core, and on our test molecules r²SCAN's 2p shifts of Al, Si, P and S were on average 6 to 7% larger than all-electron PySCF's, by up to 0.6 eV, and some metals' were off by as large a share or more. A small shift whose initial- and final-state parts nearly cancel can be off by a larger one. A member with unlike atoms of an element gives the sort that its note names. Unless the quantity names an element, that atom can be of another element from one member to the next, as the one that binds comes first. Outside metals each face has its own zero, its vacuum level, so a change of binding energy between faces includes that of their potentials, and spectra wouldn't show it as it stands. Members can differ in their site and coverage, and their own records have the known errors."], "members": [{"member": "bare Cu(111)", "note": "1s of C in MeSH, bonded to 3 H and S; counted from free MeSH's C bonded to 3 H and S; its sort is unchecked against measurements", "r²SCAN": -1.38, "RPBE": -1.6, "PBEsol": -1.42}, {"member": "bare Co(0001)", "note": "1s of C in MeSH, bonded to 3 H and S; counted from free MeSH's C bonded to 3 H and S; its sort is unchecked against measurements", "r²SCAN": -1.51, "RPBE": -1.74, "PBEsol": -1.53}, {"member": "bare Ru(0001)", "note": "1s of C in MeSH, bonded to 3 H and S; counted from free MeSH's C bonded to 3 H and S; its sort is unchecked against measurements", "r²SCAN": -1.59, "RPBE": -1.74, "PBEsol": -1.53}, {"member": "Ru(0001), with a quarter layer of O in hcp hollows (2×2)", "note": "1s of C in MeSH, bonded to 3 H and S; counted from free MeSH's C bonded to 3 H and S; its sort is unchecked against measurements", "r²SCAN": -1.56, "RPBE": -1.68, "PBEsol": -1.55}, {"member": "bare Mo(110)", "note": "1s of C in MeSH, bonded to 3 H and S; counted from free MeSH's C bonded to 3 H and S; its sort is unchecked against measurements", "r²SCAN": -1.88, "RPBE": -2.03, "PBEsol": -1.84}, {"member": "Mo(110), with half a layer of O in threefold hollows (2×1)", "note": "1s of C in MeSH, bonded to 3 H and S; counted from free MeSH's C bonded to 3 H and S; its sort is unchecked against measurements", "r²SCAN": -1.29, "RPBE": -1.44, "PBEsol": -1.3}, {"member": "bare W(110)", "note": "1s of C in MeSH, bonded to 3 H and S; counted from free MeSH's C bonded to 3 H and S; its sort is unchecked against measurements", "r²SCAN": -1.67, "RPBE": -1.86, "PBEsol": -1.71}, {"member": "bare TiN(100)", "note": "1s of C in MeSH, bonded to 3 H and S; counted from free MeSH's C bonded to 3 H and S; its sort is unchecked against measurements", "r²SCAN": -2.47, "RPBE": -2.64, "PBEsol": -2.42}, {"member": "hydroxylated monoclinic HfO₂(-111), with 2.3 terminal OH and 2.3 bridging OH per nm²", "note": "1s of C in MeSH, bonded to 3 H and S; counted from free MeSH's C bonded to 3 H and S; its sort is unchecked against measurements", "r²SCAN": -1.13, "HSE06": -1.09, "PBEsol": -1.22}], "agreement": {"margin": 0.1, "all methods": {"on_each_member's_sign": {"agree": 9, "disagree": 0}, "on_each_pair's_order": {"agree": 29, "disagree": 0, "too_close_to_tell": 7}}, "PBEsol against r²SCAN": {"on_each_member's_sign": {"agree": 9, "disagree": 0}, "on_each_pair's_order": {"agree": 30, "disagree": 0, "too_close_to_tell": 6}, "mean_difference": -0.00444, "mean_absolute_difference_as_percent_of_the_mean_size": 2.5, "mean_absolute_difference_in_changes_between_members_as_percent_of_their_mean_size": 13.6}, "RPBE against r²SCAN": {"on_each_member's_sign": {"agree": 8, "disagree": 0}, "on_each_pair's_order": {"agree": 22, "disagree": 0, "too_close_to_tell": 6}, "mean_difference": -0.172, "mean_absolute_difference_as_percent_of_the_mean_size": 10.3, "mean_absolute_difference_in_changes_between_members_as_percent_of_their_mean_size": 11.2}}}, {"quantity": "shift from the substrate's own line, of a surface atom that the species has changed, in eV", "methods_and_checks": ["Plane-wave PAW DFT in VASP 6.6.1, as the difference of total energies with and without a core hole, corrected on a surface for the hole's periodic images. Each functional takes the same structure, which r²SCAN+rVV10 in our DFT code relaxed, mostly from a learned potential's proposal. Each element's binding energies are tied to one measured line, so the functionals' agreement on their size shows little, and it's their changes between members that test them. The runs have a frozen core, and on our test molecules r²SCAN's 2p shifts of Al, Si, P and S were on average 6 to 7% larger than all-electron PySCF's, by up to 0.6 eV, and some metals' were off by as large a share or more. A small shift whose initial- and final-state parts nearly cancel can be off by a larger one. A member with unlike atoms of an element gives the sort that its note names. Unless the quantity names an element, that atom can be of another element from one member to the next, as the one that binds comes first. Outside metals each face has its own zero, its vacuum level, so a change of binding energy between faces includes that of their potentials, and spectra wouldn't show it as it stands. Members can differ in their site and coverage, and their own records have the known errors."], "members": [{"member": "bare Cu(111)", "note": "2p3/2 of surface Cu bonded to 9 Cu, and to S of the species; its sort is unchecked against measurements", "r²SCAN": 0.0, "RPBE": 0.0, "PBEsol": 0.0}, {"member": "bare Co(0001)", "note": "2p3/2 of surface Co bonded to 9 Co, and to S of the species; its own record has a doubt; its sort is unchecked against measurements", "r²SCAN": -0.08, "RPBE": -0.1, "PBEsol": -0.12}, {"member": "bare Ru(0001)", "note": "3d5/2 of surface Ru bonded to 9 Ru, and to S of the species; its sort is unchecked against measurements", "r²SCAN": -0.24, "RPBE": -0.23, "PBEsol": -0.22}, {"member": "Ru(0001), with a quarter layer of O in hcp hollows (2×2)", "note": "3d5/2 of surface Ru bonded to 9 Ru, and to S of the species; its sort is unchecked against measurements", "r²SCAN": -0.34, "RPBE": -0.31, "PBEsol": -0.3}, {"member": "bare Mo(110)", "note": "3d5/2 of surface Mo bonded to 10 Mo, and to S of the species; its sort is unchecked against measurements", "r²SCAN": -0.17, "RPBE": -0.18, "PBEsol": -0.18}, {"member": "Mo(110), with half a layer of O in threefold hollows (2×1)", "note": "3d5/2 of surface Mo bonded to O and 10 Mo, and to S of the species; its sort is unchecked against measurements", "r²SCAN": 0.19, "RPBE": 0.15, "PBEsol": 0.15}, {"member": "bare W(110)", "note": "4f7/2 of surface W bonded to 10 W, and to S of the species; its sort is unchecked against measurements", "r²SCAN": -0.2, "RPBE": -0.19, "PBEsol": -0.18}, {"member": "bare TiN(100)", "note": "2p3/2 of surface Ti bonded to 5 N, and to S of the species; its sort is unchecked against measurements", "r²SCAN": 0.07, "RPBE": 0.04, "PBEsol": 0.05}, {"member": "hydroxylated monoclinic HfO₂(-111), with 2.3 terminal OH and 2.3 bridging OH per nm²", "note": "4f7/2 of surface Hf bonded to 6 O, and to S of the species; its sort is unchecked against measurements", "r²SCAN": 0.11, "HSE06": 0.13, "PBEsol": 0.1}], "agreement": {"margin": 0.1, "all methods": {"on_each_member's_sign": {"agree": 5, "disagree": 0, "too_close_to_tell": 4}, "on_each_pair's_order": {"agree": 23, "disagree": 0, "too_close_to_tell": 13}}, "PBEsol against r²SCAN": {"on_each_member's_sign": {"agree": 5, "disagree": 0, "too_close_to_tell": 4}, "on_each_pair's_order": {"agree": 23, "disagree": 0, "too_close_to_tell": 13}, "mean_difference": -0.00444, "mean_absolute_difference_as_percent_of_the_mean_size": 14.3, "mean_absolute_difference_in_changes_between_members_as_percent_of_their_mean_size": 15.2}, "RPBE against r²SCAN": {"on_each_member's_sign": {"agree": 5, "disagree": 0, "too_close_to_tell": 3}, "on_each_pair's_order": {"agree": 20, "disagree": 0, "too_close_to_tell": 8}, "mean_difference": -0.00625, "mean_absolute_difference_as_percent_of_the_mean_size": 11.6, "mean_absolute_difference_in_changes_between_members_as_percent_of_their_mean_size": 13.3}}}]}